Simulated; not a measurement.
{"formula": "PtCu3", "space_group": "I4/mmm", "property": "orbital make-up of the electronic states", "method": {"name": "r²SCAN, with Löwdin's projections of the states", "program": "our DFT code", "known_error": "In our tests on 61 crystals, our DFT code and VASP agreed within 0.05 eV on a centre and 1 point on a share nine times in ten, but another choice of orbitals often changes a share by 10 to 60% of itself, and typically moves a centre by 0.1 eV, or by 0.3 for an early metal's d and 0.7 for a metal's p."}, "notes": ["Our DFT code projects the states on free atoms' orbitals, made orthogonal by Löwdin's method, and our own script averages over energy, so counts and shares are approximate.", "A shell's centre is the mean energy of the middle 80% of its filled states, over all its element's atoms, and its marks are the means around their 10% and 90% points. Its count includes its share of the bonds, so a formally empty shell has one too.", "Energies are from the Fermi level, and states are counted down to −12 eV. A shell may have gaps between its marks, so its centre is a mean and needn't be a level. Weight in a distant band can pull a mark far out, and the centre too.", "Densities of states are of both spins, and are converged to about 5%, except beside narrow peaks and in dips. Those at the Fermi level are averaged over about 0.1 eV, so beside a steep edge they take in its tail.", "These states are calculated without spin–orbit coupling, which would split Pt 5d."], "caution": "Some of these results are doubtful; see the notes after them.", "structure": {"cell": {"a": 3.731, "c": 7.199}, "sites": [["Pt", "2a", 0, 0, 0], ["Cu", "2b", 0, 0, 0.5], ["Cu", "4d", 0, 0.5, 0.25]], "relaxed_in": "r²SCAN", "starting_structure": "a calculated one from the Alexandria database"}, "values": {"filled_shells": {"Pt 5d": {"electrons_per_atom": 9.3, "centre_eV": -3.2, "lower_mark_eV": -5.3, "upper_mark_eV": -0.8}, "Cu 3d": {"electrons_per_atom": 9.8, "centre_eV": -2.62, "lower_mark_eV": -4.5, "upper_mark_eV": -1.2}}, "states_at_the_fermi_level_per_eV_per_atom": 0.31, "mean_states_per_eV_per_atom_in_ranges_from_the_fermi_level": {"−1.5 to 0 eV": 1.24, "−0.3 to 0 eV": 0.36, "0 to 0.3 eV": 0.28, "0 to 1.5 eV": 0.26}, "shares_at_the_fermi_level_percent": {"Cu 3d": 31, "Pt 5d": 23, "the rest": 46}, "states_at_the_fermi_level_per_eV_per_atom_of_its_element": {"Pt 5d": 0.28, "Cu 3d": 0.13}}, "ground_state": {"method": "r²SCAN", "program": "our DFT code", "energy_above_hull_meV_per_atom": 16, "magnetic_order": "none"}, "notes_on_the_results": {"notes": ["Within 1.5 eV of the Fermi level the density of states, per eV and atom and averaged over about 0.1 eV, is highest (2.40) at the lower end of that range. Within 1.5 eV of the Fermi level it is lowest (0.24) at +0.90 eV.", "The rest of the states lies in shells that aren't named, such as most elements' outer s, or in no orbital, as between the atoms. At the Fermi level it is so large that the named shells are a poor description. Most metals' empty p shells aren't projected on, so their neighbours' counts and shares take in part of that weight.", "The remaining notes are on the crystal's structure and ground state.", "The crystal lies 16 meV per atom above another structure of this formula, one built by analogy with a form of PdCu₃, in space group P4/mmm.", "Another structure of this formula, one from the Materials Project in space group Pm-3m, lies 15 meV per atom below the crystal."]}, "run_times": {"this_property": ["Our DFT code, r²SCAN single point with density of states (4 atoms, 11×11×11 k-mesh, 20×20×20 k-mesh for the density of states): 55 s on 4 vCPUs (Intel Xeon)."]}}